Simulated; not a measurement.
{"formula": "La8Co3Ni2", "space_group": "C2/m", "property": "orbital make-up of the electronic states", "method": {"name": "r²SCAN, with Löwdin's projections of the states", "program": "our DFT code", "known_error": "In our tests on 61 crystals, our DFT code and VASP agreed within 0.05 eV on a centre and 1 point on a share nine times in ten, but another choice of orbitals often changes a share by 10 to 60% of itself, and typically moves a centre by 0.1 eV, or by 0.3 for an early metal's d and 0.7 for a metal's p."}, "notes": ["Our DFT code projects the states on free atoms' orbitals, made orthogonal by Löwdin's method, and our own script averages over energy, so counts and shares are approximate.", "A shell's centre is the mean energy of the middle 80% of its filled states, over all its element's atoms, and its marks are the means around their 10% and 90% points. Its count includes its share of the bonds, so a formally empty shell has one too.", "Energies are from the Fermi level, and states are counted down to −12 eV, or −17 for La 5d. A shell may have gaps between its marks, so its centre is a mean and needn't be a level. Weight in a distant band can pull a mark far out, and the centre too.", "Densities of states are of both spins, and are converged to about 5%, except beside narrow peaks and in dips. Those at the Fermi level are averaged over about 0.1 eV, so beside a steep edge they take in its tail.", "The rest of the states lies in shells that aren't named, such as most elements' outer s, or in no orbital, as between the atoms. Most metals' empty p shells aren't projected on, so their neighbours' counts and shares take in part of that weight.", "The d shell of La is wide enough to take in part of the neighbours' states, so its weight in the filled states and at the Fermi level can be too high.", "The f shell of La is empty in the free atom, so its count is mixed in from other states, and its weight in the filled states and at the Fermi level depends much on the projection.", "The remaining notes are on the crystal's structure and ground state.", "r²SCAN puts the magnetic metals Cr, Fe and Co too low in energy beside many of their compounds, so one that has been made can seem unstable, most of all where that element is among its competing phases."], "values": {"filled_shells": {"La 5d": {"electrons_per_atom": 2.2, "centre_eV": -1.73, "lower_mark_eV": -2.9, "upper_mark_eV": -0.3}, "La 4f": {"electrons_per_atom": 0.2, "centre_eV": -1.48, "lower_mark_eV": -2.4, "upper_mark_eV": -0.3}, "Co 3d": {"electrons_per_atom": 8.0, "centre_eV": -1.58, "lower_mark_eV": -2.2, "upper_mark_eV": -1.1}, "Ni 3d": {"electrons_per_atom": 8.9, "centre_eV": -2.19, "lower_mark_eV": -2.6, "upper_mark_eV": -1.5}}, "states_at_the_fermi_level_per_eV_per_atom": 0.82, "mean_states_per_eV_per_atom_in_ranges_from_the_fermi_level": {"−1.5 to 0 eV": 1.19, "−0.3 to 0 eV": 0.74, "0 to 0.3 eV": 0.91, "0 to 1.5 eV": 1.42}, "shares_at_the_fermi_level_percent": {"La 5d": 64, "Co 3d": 7, "La 4f": 6, "Ni 3d": 5, "the rest": 18}, "states_at_the_fermi_level_per_eV_per_atom_of_its_element": {"La 5d": 0.85, "La 4f": 0.084, "Co 3d": 0.26, "Ni 3d": 0.26}}, "structure": {"cell": {"a": 12.924, "b": 8.184, "c": 7.022, "beta": 89.64}, "sites": [["La", "4i", 0.1044, 0, 0.3315], ["La", "4i", 0.3919, 0, 0.663], ["La", "8j", 0.1283, 0.2512, 0.8415], ["Co", "2a", 0, 0, 0], ["Co", "4h", 0, 0.2644, 0.5], ["Ni", "4i", 0.2388, 0, 0.9955]], "relaxed_in": "r²SCAN", "starting_structure": "a calculated one from the Alexandria database"}, "ground_state": {"method": "r²SCAN", "program": "our DFT code", "energy_above_hull_meV_per_atom": 121, "magnetic_order": "none"}, "notes_on_the_results": {"notes": ["Within 1.5 eV of the Fermi level the density of states, per eV and atom and averaged over about 0.1 eV, is highest (3.48) at −1.45 eV. It stays above half of that from −2.58 to −1.18 eV, which reaches beyond those 1.5 eV. Within 1.5 eV of the Fermi level it is lowest (0.43) at −0.60 eV."]}, "run_times": {"this_property": ["Our DFT code, r²SCAN single point with density of states (13 atoms, 5×5×5 k-mesh, 10×10×10 k-mesh for the density of states): 87 s on 16 vCPUs (AMD EPYC)."]}}